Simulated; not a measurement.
{"formula": "RuRh7Pt4", "space_group": "P-3m1", "property": "orbital make-up of the electronic states", "method": {"name": "r²SCAN, with Löwdin's projections of the states", "program": "our DFT code", "known_error": "In our tests on 61 crystals, our DFT code and VASP agreed within 0.05 eV on a centre and 1 point on a share nine times in ten, but another choice of orbitals often changes a share by 10 to 60% of itself, and typically moves a centre by 0.1 eV, or by 0.3 for an early metal's d and 0.7 for a metal's p."}, "notes": ["Our DFT code projects the states on free atoms' orbitals, made orthogonal by Löwdin's method, and our own script averages over energy, so counts and shares are approximate.", "A shell's centre is the mean energy of the middle 80% of its filled states, over all its element's atoms, and its marks are the means around their 10% and 90% points. Its count includes its share of the bonds, so a formally empty shell has one too.", "Energies are from the Fermi level, and states are counted down to −12 eV. A shell may have gaps between its marks, so its centre is a mean and needn't be a level. Weight in a distant band can pull a mark far out, and the centre too.", "Densities of states are of both spins, and are converged to about 5%, except beside narrow peaks and in dips. Those at the Fermi level are averaged over about 0.1 eV, so beside a steep edge they take in its tail.", "The rest of the states lies in shells that aren't named, such as most elements' outer s, or in no orbital, as between the atoms. Most metals' empty p shells aren't projected on, so their neighbours' counts and shares take in part of that weight.", "These states are calculated without spin–orbit coupling, which would split Pt 5d."], "caution": "The crystal's structure or ground state is in some doubt; see the notes after the results.", "values": {"filled_shells": {"Ru 4d": {"electrons_per_atom": 7.1, "centre_eV": -3.23, "lower_mark_eV": -5.6, "upper_mark_eV": -0.7}, "Rh 4d": {"electrons_per_atom": 8.1, "centre_eV": -3.01, "lower_mark_eV": -5.6, "upper_mark_eV": -0.6}, "Pt 5d": {"electrons_per_atom": 8.9, "centre_eV": -3.84, "lower_mark_eV": -6.3, "upper_mark_eV": -1.0}}, "states_at_the_fermi_level_per_eV_per_atom": 1.37, "mean_states_per_eV_per_atom_in_ranges_from_the_fermi_level": {"−1.5 to 0 eV": 1.19, "−0.3 to 0 eV": 1.24, "0 to 0.3 eV": 1.51, "0 to 1.5 eV": 0.94}, "shares_at_the_fermi_level_percent": {"Rh 4d": 62, "Pt 5d": 28, "Ru 4d": 6, "the rest": 4}, "states_at_the_fermi_level_per_eV_per_atom_of_its_element": {"Ru 4d": 1.03, "Rh 4d": 1.46, "Pt 5d": 1.14}}, "structure": {"cell": {"a": 2.719, "c": 26.717}, "sites": [["Ru", "1a", 0, 0, 0], ["Rh", "1b", 0, 0, 0.5], ["Rh", "2c", 0, 0, 0.2512], ["Rh", "2d", "1/3", "2/3", 0.0795], ["Rh", "2d", "1/3", "2/3", 0.3309], ["Pt", "2d", "1/3", "2/3", 0.5843], ["Pt", "2d", "1/3", "2/3", 0.8343]], "relaxed_in": "r²SCAN", "starting_structure": "a calculated one from the Alexandria database"}, "ground_state": {"method": "r²SCAN", "program": "our DFT code", "energy_above_hull_meV_per_atom": 23, "magnetic_order": "ferrimagnetic", "kind_of_order_is_decided_in_this_method": false}, "notes_on_the_results": {"notes": ["Within 1.5 eV of the Fermi level the density of states, per eV and atom and averaged over about 0.1 eV, is highest (1.54) at +0.20 eV. Within 1.5 eV of the Fermi level it is lowest (0.27) at the upper end of that range.", "The remaining notes are on the crystal's structure and ground state.", "The magnetic order is undecided, since the lowest states are too close to rank with confidence. DFT often gives a metal weak moments that the real one lacks, so this one's may not be real."]}, "run_times": {"this_property": ["Our DFT code, r²SCAN single point with density of states, 2 runs (12 atoms, 2,352-point k-mesh for the density of states, spin-polarised): 51 s (675 k-points) and 1.7 min (1,587 k-points) on 16 vCPUs (AMD EPYC)."]}}